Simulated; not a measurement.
{"title": "PH* → P* + H*, bridging neighbouring atoms of two dimers in one row (Si and Si) on Si₀.₅Ge₀.₅(001)-2×1, strained to the lattice of Si (−2.0%)", "sort": "decomposition of an adsorbed fragment", "process": "epitaxy on Si₀.₅Ge₀.₅ from the vapour, or its doping, pretreatment or contamination", "equation": "PH* → P* + H*", "surface": "Si₀.₅Ge₀.₅(001)-2×1, strained to the lattice of Si (−2.0%): rows of dimers, eight to a cell. It is clean but for the reacting site. The site is neighbouring atoms of two dimers in one row (Si and Si), which the group bridges. In the equation, * marks a group on the surface.", "series": [{"series": "decomposition of an adsorbed fragment, as the reaction changes (crystal: Si₀.₅Ge₀.₅; face: (001)-2×1; cover of the other sites: none; strain: that of growth on Si; bridging neighbouring atoms of two dimers in one row (Si and Si))", "what_changes": "the reaction", "here": "PH* → P* + H*"}, {"series": "decomposition of an adsorbed fragment, as the crystal changes (reaction: PH* → P* + H*; face: (001)-2×1; cover of the other sites: none; strain: that of growth on Si; bridging neighbouring atoms of two dimers in one row (Si and Si))", "what_changes": "the crystal", "here": "Si₀.₅Ge₀.₅"}, {"series": "decomposition of an adsorbed fragment, as the site changes (reaction: PH* → P* + H*; crystal: Si₀.₅Ge₀.₅; face: (001)-2×1; cover of the other sites: none; strain: that of growth on Si)", "what_changes": "the site", "here": "bridging neighbouring atoms of two dimers in one row (Si and Si)"}], "method": {"slab": "The slab has 7 atomic layers, and was built, before its strain, at the weighted mean of the r²SCAN+rVV10 lattice constants of Si and Ge. Its atoms are in one fixed random arrangement, apart from the site's, and other arrangements would give other values. Its lowest two layers are held, as is the underside's ending of H. The top's reconstruction and cover were chosen, and weren't tested against others. For this record DFT relaxed all but the 64 held atoms of the slab's 146 (Ge₅₆Si₅₆PH₃₃), in a periodic cell of 15.37 by 15.37 Å at 90° (2.36 nm²) that is 25 Å high.", "dft": "Plane-wave PAW DFT in our DFT code, with a cutoff of 510 eV (around which the plane waves fade out), the single k-point (0.25, 0.25), Gaussian smearing of 0.02 eV and a dipole correction. Structures were converged on r²SCAN+rVV10's own forces, to 0.03 eV/Å unless a doubt says otherwise, by our optimiser, in which a learned potential only chooses the next point. Each energy is then a single point with a search for lower electronic states, magnetic ones included. The values in HSE06-D3(BJ), rev-vdW-DF2 and RPBE are such single points on r²SCAN+rVV10's structures, and not those methods' own minima or saddles. RPBE has no dispersion term, so can put a state that dispersion binds, as it does a large adsorbed molecule, far too high.", "search": "Paths were searched with the potential PET-MAD (PET-MAD-S 1.6, learned from r²SCAN without spin), with D3(BJ) added. From 4 choices of reacting atoms it relaxed 99 poses with the bonds half made, tried to climb from 6 of them to saddles, and drove the bonds from 10 other starts, and found 10 paths, repeats included. The choices were of these sorts: the group's H moves to a surface Ge atom that is bonded to its site; the group's H moves to a surface Ge atom that is three or more bonds from its site; the group's H moves to a surface Si atom that is three or more bonds from its site. 3 of the lowest paths were then tried in DFT. The record gives one that runs downhill from the gas if there is one, and otherwise the lowest, preferring those without side reactions. Each saddle has a negative curvature in DFT, and was followed down on both sides. A lower path, or another reaction altogether, may exist.", "zero_point_terms": "They are harmonic, from the vibrations of 7 atoms at and around the reacting bonds, with all the others held. Each is for r²SCAN+rVV10's own states, and needn't suit a method whose value is between others.", "warnings": "The optimiser's points go through the program's interface for dynamics, which can warn of a trajectory's energy whenever the search jumps to an unrelated structure. A real change of electronic state at a given structure shows against its single point, and is then listed as a doubt."}, "known_errors": ["This sort of step missed our check against measurements. Against a barrier that we estimated from the measured lifetime of SiH₃ on Si(001) and an assumed prefactor, with zero-point terms added and the lowest of our mechanisms, r²SCAN+rVV10 was 0.34 eV too low (36% of its size). On the same structures the error was 0.34 eV (37%) in HSE06-D3(BJ), 0.53 eV (56%) in rev-vdW-DF2, 0.40 eV (43%) in RPBE.", "In 94 random steps of this kind, a second search with two to four times the tries found a path more than 0.1 eV lower, or one with no barrier, in 6, where barriers averaged 1.0 eV. Six slower ones hadn't ended, and neither search can find a mechanism that wasn't among its routes.", "On our structures, mostly of non-metals, VASP's single points repeated 133 of r²SCAN+rVV10's barriers to 0.008 eV on average (1% of their mean size), and 159 reaction energies to 0.012 eV (1%). A finer k-mesh moved such values by under 0.01 eV on average (under 1%), and by 0.17 eV at most.", "Energies are electronic ones, extrapolated to no smearing, with no zero-point, thermal or entropy terms and no spin–orbit coupling. They hold for this slab and coverage, and the slab's size wasn't varied for this case."], "doubts": ["Some of these results are doubtful; see the notes after them."], "reacting_bonds": {"site_and_mechanism": "the group's H moves to a surface Ge atom that is bonded to its site", "bonds_to_form": ["H146–Ge16"], "bonds_to_break": ["P145–H146"]}, "outcome": "One saddle was found on the path.", "values": [{"quantity": "barrier", "definition": "The energy of the saddle less that of the surface before the step.", "eV": {"r²SCAN+rVV10": 1.18, "HSE06-D3(BJ)": 1.36, "rev-vdW-DF2": 1.18, "RPBE": 1.23}, "agreement": "The slab's 3 methods with dispersion span 0.18 eV, or 15% of r²SCAN+rVV10's value.", "zero_point_term_to_add_eV": {"r²SCAN+rVV10": -0.08}}, {"quantity": "reverse barrier", "definition": "The energy of the saddle less that of the path's end.", "eV": {"r²SCAN+rVV10": 0.8, "HSE06-D3(BJ)": 0.88, "rev-vdW-DF2": 0.68, "RPBE": 0.75}, "agreement": "The slab's 3 methods with dispersion span 0.20 eV, or 25% of r²SCAN+rVV10's value.", "zero_point_term_to_add_eV": {"r²SCAN+rVV10": -0.07}}, {"quantity": "reaction energy", "definition": "The energy of the path's end less that of the surface before the step. It's negative where the step releases energy. The product is the minimum in which this path ends, and may not be the lowest.", "eV": {"r²SCAN+rVV10": 0.38, "HSE06-D3(BJ)": 0.48, "rev-vdW-DF2": 0.49, "RPBE": 0.48}, "agreement": "The slab's 3 methods with dispersion agree on the sign, and span 0.11 eV, or 29% of r²SCAN+rVV10's value. RPBE, without dispersion, has the same sign as r²SCAN+rVV10.", "zero_point_term_to_add_eV": {"r²SCAN+rVV10": -0.01}}, {"quantity": "reaction energy to the lowest product found", "definition": "The same equation's energy, to the lowest product of a separate search over sites and conformers, which a learned potential proposed and DFT relaxed. No path to that product was calculated. This case's series take this value. Its route or site, before it relaxed: the group's H moves to a surface Si atom that is three or more bonds from its site. In it Si10 is bonded to H146, Si26, Si9 and Ge22; P145 is bonded to Si27, Si11 and Si15; H146 is bonded to Si10.", "eV": {"r²SCAN+rVV10": -0.4, "HSE06-D3(BJ)": -0.25, "rev-vdW-DF2": -0.31, "RPBE": -0.23}, "agreement": "The slab's 3 methods with dispersion agree on the sign, and span 0.15 eV, or 38% of r²SCAN+rVV10's value. RPBE, without dispersion, has the same sign as r²SCAN+rVV10."}], "rate_constants": {"about": "log₁₀ of rates in s⁻¹ over one saddle at one site, by harmonic transition-state theory. Each takes its method's energies, and r²SCAN+rVV10's quantum vibrations of the atoms that the zero-point terms cover, with those under 50 cm⁻¹ raised to that. The spread is that of the methods with dispersion. It isn't the whole error, since tunnelling, other paths, anharmonic motion and the other atoms' entropy are left out. None is given where a barrier is too low for the theory, or from a molecule that the method binds by under 3kT. They haven't been checked against measurements, and aren't rates of growth or etching.", "tables": [{"of": "From the surface before the step over the saddle.", "rates": [{"celsius": 400, "log10_per_second": {"r²SCAN+rVV10": 4.5, "HSE06-D3(BJ)": 3.2, "rev-vdW-DF2": 4.5, "RPBE": 4.1}, "spread_in_decades": 1.3}, {"celsius": 600, "log10_per_second": {"r²SCAN+rVV10": 6.4, "HSE06-D3(BJ)": 5.4, "rev-vdW-DF2": 6.5, "RPBE": 6.1}, "spread_in_decades": 1.1}, {"celsius": 800, "log10_per_second": {"r²SCAN+rVV10": 7.6, "HSE06-D3(BJ)": 6.8, "rev-vdW-DF2": 7.7, "RPBE": 7.4}, "spread_in_decades": 0.9}, {"celsius": 1000, "log10_per_second": {"r²SCAN+rVV10": 8.5, "HSE06-D3(BJ)": 7.8, "rev-vdW-DF2": 8.5, "RPBE": 8.3}, "spread_in_decades": 0.7}]}, {"of": "Backwards from the path's end over the saddle.", "rates": [{"celsius": 400, "log10_per_second": {"r²SCAN+rVV10": 7.4, "HSE06-D3(BJ)": 6.8, "rev-vdW-DF2": 8.2, "RPBE": 7.7}, "spread_in_decades": 1.4}, {"celsius": 600, "log10_per_second": {"r²SCAN+rVV10": 8.7, "HSE06-D3(BJ)": 8.2, "rev-vdW-DF2": 9.3, "RPBE": 9.0}, "spread_in_decades": 1.1}, {"celsius": 800, "log10_per_second": {"r²SCAN+rVV10": 9.5, "HSE06-D3(BJ)": 9.1, "rev-vdW-DF2": 10.0, "RPBE": 9.7}, "spread_in_decades": 0.9}, {"celsius": 1000, "log10_per_second": {"r²SCAN+rVV10": 10.1, "HSE06-D3(BJ)": 9.8, "rev-vdW-DF2": 10.5, "RPBE": 10.3}, "spread_in_decades": 0.7}]}]}, "notes": ["Some of this surface's bare mixed dimers have Si up, as a row's tilts were started alternating. ", "HSE06-D3(BJ)'s values are less sure, since the program warned of the surface before the step, the path's start, the saddle and the path's end (dispersion reference change)."], "states": {"about": "All of these are r²SCAN+rVV10's, unless a key names another method. An atom's number is its place in the cell, and a bonded neighbour is any atom within about 1.3 times the sum of the covalent radii, which at a saddle can be a mere contact. Energies count from the surface before the step, with any arriving gas far away. An imaginary wavenumber is from DFT's curvature along a direction that the optimiser's model gave, so its size is a lower limit. Stiff vibrations are the harmonic ones above 1300 cm⁻¹, of the atoms around the reacting bonds alone. Bader's charges are left out where their basins were doubtful, and on a slab with covalent bonds between like atoms, where their signs can mislead. Löwdin's are on another scale, and are too positive by the electrons that their orbitals miss, as their mean shows. A slab's gap and edges are those of the whole thin slab at its k-points, surface states and underside included, so they aren't the material's own. Those points omit Γ, so they can overstate even the slab's gap, and serve only to compare states. The dipole is the whole cell's, and is positive where its positive end is on top.", "in_order": [{"state": "the surface before the step", "is": "a minimum", "energy_eV": 0.0, "lengths_Å": {"H146–Ge16": 3.7, "P145–H146": 1.42}, "stiff_vibrations_per_cm": [2345], "bonded_neighbours_Å": {"Ge16": "Ge28 2.50, Ge32 2.51, Si15 2.50", "P145": "H146 1.42, Si11 2.31, Si15 2.36", "H146": "P145 1.42"}, "loewdin_charges_e": {"Ge16": -0.13, "P145": -0.06, "H146": 0.05, "mean of all atoms": 0.04}, "gap_eV": {"r²SCAN+rVV10": 0.76, "HSE06-D3(BJ)": 1.13}, "band_edges_from_the_vacuum_eV": {"r²SCAN+rVV10": {"highest_filled": -5.17, "lowest_empty": -4.41}, "HSE06-D3(BJ)": {"highest_filled": -5.31, "lowest_empty": -4.18}}, "dipole_e_Å": -0.16}, {"state": "the path's start", "is": "a minimum", "energy_eV": 0.0, "lengths_Å": {"H146–Ge16": 3.7, "P145–H146": 1.42}, "stiff_vibrations_per_cm": [2345], "bonded_neighbours_Å": {"Ge16": "Ge28 2.50, Ge32 2.51, Si15 2.50", "P145": "H146 1.42, Si11 2.31, Si15 2.36", "H146": "P145 1.42"}, "loewdin_charges_e": {"Ge16": -0.13, "P145": -0.06, "H146": 0.05, "mean of all atoms": 0.04}, "gap_eV": {"r²SCAN+rVV10": 0.76, "HSE06-D3(BJ)": 1.13}, "dipole_e_Å": -0.16}, {"state": "the saddle", "is": "a saddle", "energy_eV": 1.18, "lengths_Å": {"H146–Ge16": 1.7, "P145–H146": 2.01}, "angles_deg": {"P145–H146–Ge16": 116}, "imaginary_wavenumber_per_cm": 863, "stiff_vibrations_per_cm": [1335], "bonded_neighbours_Å": {"Ge16": "H146 1.70, Si15 2.40, Ge28 2.44, Ge32 2.51", "P145": "Si11 2.29, Si15 2.33", "H146": "Ge16 1.70"}, "loewdin_charges_e": {"Ge16": 0.01, "P145": -0.17, "H146": 0.02, "mean of all atoms": 0.04}, "gap_eV": {"r²SCAN+rVV10": 0.58, "HSE06-D3(BJ)": 0.89}, "dipole_e_Å": -0.32}, {"state": "the path's end", "is": "a minimum", "energy_eV": 0.38, "lengths_Å": {"H146–Ge16": 1.53, "P145–H146": 4.02}, "stiff_vibrations_per_cm": [2069], "bonded_neighbours_Å": {"Ge16": "H146 1.53, Ge28 2.43, Ge32 2.43, Si15 2.43", "P145": "Si11 2.24, Si15 2.29", "H146": "Ge16 1.53"}, "loewdin_charges_e": {"Ge16": 0.1, "P145": -0.31, "H146": -0.01, "mean of all atoms": 0.04}, "gap_eV": {"r²SCAN+rVV10": 0.42, "HSE06-D3(BJ)": 0.77}, "dipole_e_Å": -0.4}]}, "structures": {"about": "Positions in Å of the reacting groups and the atoms that hold them, with the vacuum along +z. The slab is periodic in its plane, so two bonded atoms may be printed a cell apart. The minima and saddles are r²SCAN+rVV10's.", "the path's start": "Si11 8.36 8.08 15.27; Si15 8.54 11.25 15.24; Ge16 10.99 11.40 15.71; Ge28 11.48 9.75 13.89; Ge32 11.46 13.21 14.03; P145 7.58 9.68 16.73; H146 8.51 9.63 17.81", "the saddle": "Si11 8.44 8.15 15.35; Si15 8.35 11.27 15.20; Ge16 10.74 11.37 15.44; Ge28 11.45 9.66 13.84; Ge32 11.52 13.31 14.05; P145 8.50 9.77 16.98; H146 10.38 10.48 16.85", "the path's end": "Si11 8.28 8.18 15.38; Si15 8.33 11.21 15.32; Ge16 10.75 11.43 15.30; Ge28 11.48 9.61 13.86; Ge32 11.46 13.34 13.97; P145 7.82 9.70 16.95; H146 11.45 11.39 16.66"}, "notes_on_the_results": {"doubts": ["The search met a form of the surface 0.23 eV below the one that it began from, and energies count from the lower. A state that doesn't share that form may be too high by about as much.", "The program warned of the lowest product in HSE06-D3(BJ) (dispersion reference change)."]}, "run_times": ["relaxations with the learned potential PET-MAD and D3(BJ) (146 atoms): 45 s on 8 vCPUs (AMD EPYC).", "r²SCAN+rVV10 relaxation in our DFT code, with the learned potential PET-MAD choosing the steps, 8 runs (146 to 149 atoms): 101 to 1,302 s each on 16 vCPUs (AMD EPYC, AMD EPYC 9755, Intel Xeon).", "r²SCAN+rVV10 single point in our DFT code, with a search for lower electronic states, 9 runs (146 atoms): 175 to 693 s each on 16 vCPUs (AMD EPYC, Intel Xeon).", "search for the step's paths with the learned potential PET-MAD and D3(BJ) (146 atoms): 870 s on 16 vCPUs (Intel Xeon).", "r²SCAN+rVV10 search for saddles and their ends in our DFT code, with the learned potential PET-MAD choosing the steps (146 atoms): 1,540 s on 16 vCPUs (AMD EPYC).", "rev-vdW-DF2 single point in our DFT code, with a search for lower electronic states, 2 runs (146 atoms): 98 to 285 s each on 16 vCPUs (AMD EPYC).", "RPBE single point in our DFT code, with a search for lower electronic states, 2 runs (146 atoms): 152 to 384 s each on 16 vCPUs (AMD EPYC, Intel Xeon).", "HSE06-D3(BJ) single point in our DFT code, with a search for lower electronic states (146 atoms): 1,269 s on 32 vCPUs (AMD EPYC 9755).", "rev-vdW-DF2 single points on 3 structures in our DFT code, with a search for lower electronic states (146 atoms): 663 s on 16 vCPUs (Intel Xeon).", "RPBE single points on 3 structures in our DFT code, with a search for lower electronic states (146 atoms): 535 s on 16 vCPUs (AMD EPYC 9755).", "HSE06-D3(BJ) single points on 3 structures in our DFT code, with a search for lower electronic states (146 atoms): 6,278 s on 16 vCPUs (AMD EPYC 9755).", "r²SCAN+rVV10 force constants by finite differences in our DFT code, 4 runs (146 atoms): 933 to 3,516 s each on 16 vCPUs (AMD EPYC, Intel Xeon).", "search for the lowest product with the learned potential PET-MAD and D3(BJ) (146 atoms): 420 s on 16 vCPUs (AMD EPYC).", "HSE06-D3(BJ) single point in our DFT code, with a search for lower electronic states (146 atoms): 1,650 s on 16 vCPUs (Intel Xeon)."]}